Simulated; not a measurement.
{"formula": "Cs2GdScSe4", "space_group": "P-3m1", "property": "orbital make-up of the electronic states", "method": {"name": "r²SCAN+rVV10, with Löwdin's projections of the states", "program": "our DFT code", "known_error": "In our tests on 61 crystals, our DFT code and VASP agreed within 0.05 eV on a centre and 1 point on a share nine times in ten, but another choice of orbitals often changes a share by 10 to 60% of itself, and typically moves a centre by 0.1 eV, or by 0.3 for an early metal's d and 0.7 for a metal's p."}, "notes": ["Our DFT code projects the states on free atoms' orbitals, made orthogonal by Löwdin's method, and our own script averages over energy, so counts and shares are approximate.", "A shell's centre is the mean energy of the middle 80% of its filled states, over all its element's atoms, and its marks are the means around their 10% and 90% points. Its count includes its share of the bonds, so a formally empty shell has one too.", "r²SCAN puts Gd's filled 4f states about 3 eV too high, and its empty ones too low.", "Energies are from the valence-band top, and states are counted down to −12 eV, or −17 for Cs 5p, Gd 5d, Sc 3d and Se 4p. A shell may have gaps between its marks, so its centre is a mean and needn't be a level. Weight in a distant band can pull a mark far out, and the centre too.", "The shares of the highest filled and the lowest empty state are means over any states that are degenerate with them. Those within 0.3 eV can differ, since a flatter band nearby can outweigh that state.", "The rest of the states lies in shells that aren't named, such as most elements' outer s, or in no orbital, as between the atoms. Most metals' empty p shells aren't projected on, so their neighbours' counts and shares take in part of that weight.", "The empty d shell of Cs isn't projected on, so the other atoms' shares take in part of that weight.", "The d shells of Gd and Sc are wide enough to take in part of the neighbours' states, so their weight in the filled states can be too high.", "These states are calculated without spin–orbit coupling, which would split Cs 5p, Gd 4f and Se 4p.", "The remaining notes are on the crystal's structure and ground state.", "The gap in r²SCAN+rVV10 is typically 20 to 30% too narrow, by our tests.", "r²SCAN+rVV10 can choose the wrong magnetic order, or give one to a crystal that really has none."], "values": {"filled_shells": {"Cs 5p": {"electrons_per_atom": 6.0, "centre_eV": -8.4, "lower_mark_eV": -9.0, "upper_mark_eV": -8.1}, "Gd 5d": {"electrons_per_atom": 1.8, "centre_eV": null, "lower_mark_eV": null, "upper_mark_eV": -1.1}, "Gd 4f": {"electrons_per_atom": 7.1, "centre_eV": -4.22, "lower_mark_eV": -4.3, "upper_mark_eV": -4.2}, "Sc 3d": {"electrons_per_atom": 1.5, "centre_eV": null, "lower_mark_eV": null, "upper_mark_eV": -0.9}, "Se 4p": {"electrons_per_atom": 4.9, "centre_eV": -1.57, "lower_mark_eV": -2.8, "upper_mark_eV": -0.5}}, "shares_within_0.3_eV_of_the_valence_band_top_percent": {"Se 4p": 92, "Gd 4f": 1, "Gd 5d": 1, "Sc 3d": 1, "the rest": 4}, "shares_within_0.3_eV_of_the_conduction_band_bottom_percent": {"Sc 3d": 66, "Gd 5d": 9, "Se 4p": 5, "Gd 4f": 1, "the rest": 20}, "shares_of_the_highest_filled_state_percent": {"Se 4p": 98, "the rest": 2}, "shares_of_the_lowest_empty_state_percent": {"Sc 3d": 50, "Gd 5d": 21, "Se 4p": 4, "the rest": 25}}, "structure": {"cell": {"a": 4.135, "c": 16.535}, "sites": [["Cs", "2d", "1/3", "2/3", 0.2555], ["Gd", "1a", 0, 0, 0], ["Sc", "1b", 0, 0, 0.5], ["Se", "2d", "1/3", "2/3", 0.586], ["Se", "2d", "1/3", "2/3", 0.9022]], "relaxed_in": "r²SCAN+rVV10", "starting_structure": "a calculated one from the Open Quantum Materials Database"}, "ground_state": {"method": "r²SCAN+rVV10", "program": "our DFT code", "energy_above_hull_meV_per_atom": 13, "magnetic_order": "antiferromagnetic"}, "notes_on_the_results": {"notes": ["Part of Gd 5d lies far down, among the s bands, which pull its lower mark down to −11.1 eV, and can pull its centre too, which comes out at −2.70 eV, so neither is given as a value.", "Part of Sc 3d lies far down, among the s bands, which pull its lower mark down to −7.4 eV, and can pull its centre too, which comes out at −1.82 eV, so neither is given as a value.", "The highest energy at which Cs 5p holds most of the states is −7.97 eV, and the next band begins 3.70 eV above that."]}, "run_times": {"this_property": ["Our DFT code, r²SCAN+rVV10 single point with density of states (16 atoms, 72 k-points, 448-point k-mesh for the density of states, spin-polarised): 3.9 min on 16 vCPUs (Intel Xeon)."]}}